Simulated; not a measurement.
{"formula": "KGe3TaO9", "space_group": "P-6c2", "property": "effective masses", "method": {"name": "r²SCAN without spin–orbit coupling or phonons, as the bare bands' conductivity masses, averaged over each edge's carriers at 300 K", "program": "The DFT code and BoltzTraP2 26.3.1", "known_error": "We have no test on bands as narrow as its holes', whose masses depend strongly on the functional, and whose real carriers often hop as small polarons, while in our tests the electrons' masses of 12 semiconductors were 8% off HSE06's."}, "notes": ["A carrier's mass is the harmonic mean over directions.", "The distance to the next band is the least at one k-point, among the states within 0.1 eV of the edge.", "The remaining notes are on the crystal's structure and ground state.", "In a wide-gap oxide of Ti, V, Nb, Ta, Mo or W, the gap in r²SCAN is typically 0 to 15% below the measured edge of absorption, by our tests."], "values": {"electron_mass_mₑ": 0.62, "electron_masses_by_direction_mₑ": {"in the ab plane": 0.85, "along c": 0.4}, "electron_density_of_states_mass_mₑ": 0.63, "effective_density_of_conduction_states_at_300_K_per_cm3": 1.3e+19, "conduction_bottom_at": "Γ", "distance_to_the_next_conduction_band_eV": 0.55, "hole_mass_mₑ": 3.6, "hole_masses_by_direction_mₑ": {"in the ab plane": 12, "along c": 1.5}, "hole_density_of_states_mass_mₑ": 8.5, "effective_density_of_valence_states_at_300_K_per_cm3": 6.2e+20, "valence_top_at": "M", "distance_to_the_next_valence_band_eV": 0.02}, "structure": {"cell": {"a": 6.99, "c": 10.215}, "sites": [["K", "2a", 0, 0, 0], ["Ge", "6k", 0.4485, 0.0429, 0.25], ["Ta", "2c", "1/3", "2/3", 0], ["O", "6k", 0.4013, 0.2676, 0.25], ["O", "12l", 0.1066, 0.429, 0.1099]], "relaxed_in": "r²SCAN", "starting_structure": "a measured one from the Crystallography Open Database"}, "ground_state": {"method": "r²SCAN", "program": "dft", "energy_above_hull_meV_per_atom": 12, "magnetic_order": "none"}, "run_times": {"this_property": ["r²SCAN single point with band energies, 5 runs (28 atoms, 48 k-points): from 15 s (bands at 21 k-points) to 77 s (bands at 320 k-points) on 16 vCPUs (AMD EPYC), summing to 4.3 min.", "BoltzTraP2, band interpolation and Boltzmann transport (28 atoms, 8 bands, 247 irreducible k-points): 4 s on 4 vCPUs (Intel Xeon).", "Together these used 69 vCPU-minutes."]}}